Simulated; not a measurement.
{"formula": "Cs2CdPH", "space_group": "P2_1/m", "property": "refractive index and optical absorption", "method": {"name": "r²SCAN+rVV10 by independent particles, moved to HSE06's gap, without excitons, local fields, phonons or spin–orbit coupling", "program": "dft", "known_error": "In our tests on 54 crystals with direct gaps over 1.2 eV, it missed the refractive index measured below the gap by 3% on average, while Abbe numbers were about a quarter too high, and absorption near the edge was often only half the measured."}, "notes": ["The onsets share the error of HSE06's gap. In our tests on 150 semiconductors to which it gave 1 to 4 eV, HSE06 missed the measured gap by 0.3 eV on average, and was up to about 1 eV too narrow in ionic ones.", "Coordinates of k are in the reciprocal axes of the conventional cell.", "The remaining notes are on the crystal's structure and ground state.", "The gap in r²SCAN+rVV10 is typically 20 to 30% too narrow, by our tests."], "values": {"refractive_index_at_long_wavelengths": 2.31, "electronic_permittivity": 5.33, "refractive_index_at_589_nm": 2.67, "refractive_index_at_589_nm_by_polarisation": {"along c": 2.39, "perpendicular to the bc plane": 2.5, "along b": 3.08}, "birefringence_at_long_wavelengths": 0.368, "birefringence_at_589_nm": 0.684, "abbe_number": null, "onset_of_direct_absorption_at_1_per_μm_eV": 2.37, "onset_above_band_gap_eV": 0.05, "onset_of_direct_absorption_at_10_per_μm_eV": 2.55, "direct_absorption_at_589_nm_per_μm": 0, "efficiency_of_an_ideal_solar_cell_0.5_μm_thick_by_direct_absorption_percent": 14.6}, "structure": {"cell": {"a": 7.664, "b": 4.372, "c": 10.094, "beta": 109.47}, "sites": [["Cs", "2e", 0.1685, 0.25, 0.4034], ["Cs", "2e", 0.2168, 0.25, 0.9465], ["Cd", "2e", 0.5347, 0.25, 0.7448], ["P", "2e", 0.6374, 0.25, 0.289], ["H", "2e", 0.7953, 0.25, 0.8182]], "relaxed_in": "r²SCAN+rVV10", "starting_structure": "a calculated one from the Alexandria database"}, "ground_state": {"method": "r²SCAN+rVV10", "program": "dft", "energy_above_hull_meV_per_atom": 32, "magnetic_order": "none"}, "notes_on_the_results": {"notes": ["Every transition is moved up by 0.47 eV, which makes the least direct gap 2.36 eV, as in HSE06. The band gap in HSE06 is 2.32 eV, and without phonons nothing is absorbed between the two.", "The transition across r²SCAN+rVV10's least direct gap, at a point near k = (0.5, 0.46, −0.5), is weak: its Kane energy 2|p|²/m is 0.85 eV, as a mean over polarisations. That is summed over the 2 transitions within about 0.03 eV of the lowest. The first transition at that point whose mean Kane energy is 1 eV or more lies 2.46 eV higher.", "Some polarisation reaches 1 per μm at 2.36 eV, and at 2.57 eV all of them do, a spread of 0.21 eV. The first polarisation lies along b and the last nearly perpendicular to the bc plane, 90° apart.", "Up to 9 eV, the mean ε₂, smoothed by 0.1 eV, has peaks of 6.7 at 3.6 eV and 4.3 at 6.6 eV.", "The mean index rises by 0.7501 from 656 to 486 nm, for an Abbe number of 2.2, which doesn't count, since the crystal absorbs at or near those wavelengths.", "Sunlight (AM1.5G) offers 8.6 mA/cm² above the band gap of 2.32 eV, of which a film 500 nm thick on a mirror, with no reflection at its front, absorbs 7.8. With only the radiative loss of a perfect absorber with that gap, a film's efficiency would be 14.6%."]}, "run_times": {"this_property": ["HSE06 single point with band energies (10 atoms, 36 k-points, bands at 12 k-points): 39 s on 16 vCPUs (Intel Xeon).", "r²SCAN+rVV10 single point with independent-particle optics (10 atoms, 48 k-points, 100 bands, k·p interpolation between the k-points): 80 s on 4 vCPUs (Intel Xeon).", "r²SCAN+rVV10 single point with independent-particle optics (10 atoms, 48 k-points, 1 k-point for the optics, 20 empty bands): 44 s on 4 vCPUs (Intel Xeon).", "Together these used 19 vCPU-minutes."]}}